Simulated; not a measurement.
{"formula": "RbIn5S8", "space_group": "C2/m", "property": "point defect", "of": {"defect": "interstitial Rb"}, "method": {"name": "r²SCAN supercell at one k-point, searched from several starting structures in PBEsol, corrected for its size, and set against HSE06's band edges", "program": "VASP 6.6.1, with our DFT code for the band edges and the permittivity, and pydefect 0.10.1 for the correction"}, "notes": ["Charges from +1 to −1 were calculated, in a supercell of 56 atoms whose images lie 11.2 Å apart. There, at one mean-value k-point, away from Γ, VASP relaxed seven defect structures with PBEsol, and then, with r²SCAN, the best at each charge that the defect held. A relaxation stops, often at its first step in the second functional, once it is predicted to gain under 4 meV more in the first or 8 meV in the second, and that gain is counted. One that runs out of steps may have up to 50 meV left. The size correction (after Kumagai and Oba) uses a static permittivity of 16 to 29 by axis.", "Only its likeliest places were calculated, so a lower one may have been missed. Only the nearest neighbours are listed, so longer bonds may be left out.", "The remaining notes are on the crystal's structure and ground state.", "The gap in r²SCAN is typically 20 to 30% too narrow, by our tests."], "structure": {"cell": {"a": 19.122, "b": 3.883, "c": 9.346, "beta": 103.11}, "sites": [["Rb", "2a", 0, 0, 0], ["In", "2d", 0, 0.5, 0.5], ["In", "4i", 0.1484, 0, 0.4224], ["In", "4i", 0.2111, 0, 0.8389], ["S", "4i", 0.0837, 0, 0.6313], ["S", "4i", 0.2634, 0, 0.3469], ["S", "4i", 0.3345, 0, 0.0209], ["S", "4i", 0.4264, 0, 0.705]], "relaxed_in": "r²SCAN", "starting_structure": "a calculated one from the Materials Project"}, "values": {"host_band_gap_eV": 2.33, "stable_charges": [1, 0], "transition_levels": [{"charges": "+1/0", "above_valence_band_eV": 2.33, "below_conduction_band_eV": 0.01, "kind": "shallow donor"}], "formation_energy_with_fermi_level_at_valence_band_top_eV": {"+1": 0.8, "0": 3.13, "-1": 5.96}, "formation_energy_with_fermi_level_in_mid_gap_eV": 1.97, "growth_for_these_energies": {"favours_the_defect": "most", "chemical_potentials_from_elements_at_0_K_eV": {"Rb": -2.39}, "in_equilibrium_with": ["solid RbIn₃S₅ from the Materials Project", "solid RbIn₇S₉ from OQMD"]}, "opposite_growth": {"chemical_potentials_from_elements_at_0_K_eV": {"Rb": -2.87}, "in_equilibrium_with": ["elemental S", "solid In₂S₃ from the Materials Project"], "adds_to_formation_energy_eV": 0.48}}, "ground_state": {"method": "r²SCAN", "program": "our DFT code", "energy_above_hull_meV_per_atom": 0, "magnetic_order": "none"}, "notes_on_the_results": {"notes": ["Aligned by the mean electrostatic potential, HSE06's valence-band top lies 0.36 eV below r²SCAN's, and its conduction-band bottom 0.05 eV above r²SCAN's, whose gap is 1.93 eV with the supercell's settings. Unless it is said below, a deep level stays put while those edges move, so its depth changes by that edge's shift.", "The level (+1/0) is shallow: no deeper state of its electron was found by a search that began in PBEsol, and a hydrogen-like model with a calculated band mass of 0.21 free-electron masses binds it by under 0.01 eV. No negative state was found to be stable in the gap (though the crossing (+1/−1) lies only 0.25 eV inside the conduction band).", "At a charge of +1, it has 4 S at 2.88 to 3.09 Å and 1 Rb at 3.02 Å, and one Rb atom has moved 1.3 Å away from it.", "At a charge of −1 it or the atoms near it can rearrange, but the best such structure that was found misses being stable by 0.50 eV where it comes nearest: it has 6 S at 2.92 to 3.26 Å and 3 In at 3.26 to 3.50 Å, and one In atom has moved 2.7 Å away from it.", "From its element at 0 K, whatever else that would form, it costs 2.39 eV less."], "on_the_method": {"known_error": "This sort of defect wasn't checked systematically, but donors' levels deeper than 0.1 eV were 0.4 eV from measured ones on average, and anion vacancies' 0.6 eV; formation energies were 0.5 eV off for Schottky and Frenkel pairs, nearly all in halides, and a like calculation of neutral oxygen vacancies was 0.8 eV off."}}, "run_times": {"this_property": ["Our DFT code, r²SCAN single point (14 atoms, 24 k-points): 11 s on 4 vCPUs (Intel Xeon).", "Our DFT code, HSE06 single point with band energies (14 atoms, 36 k-points, bands at 3 k-points): 2.3 min on 16 vCPUs (Intel Xeon).", "Our DFT code, r²SCAN single point with band energies (14 atoms, 60 k-points, bands at 4 k-points): 16 s on 4 vCPUs (Intel Xeon).", "Our DFT code, r²SCAN DFPT Γ-point phonons, permittivity and Born charges with their ground state (14 atoms, 60 k-points, further k-points of its own for the field's response): 54 s on 16 vCPUs (AMD EPYC).", "Our DFT code, r²SCAN DFPT Γ-point phonons with their ground state (14 atoms, 192 k-points): 65 s on 16 vCPUs (AMD EPYC).", "pydefect, finite-size charge corrections, 10 runs: 2 to 4 s each on 4 vCPUs, summing to 24 s.", "Its runs, timed or not, include those on the perfect crystal, and any on an element, but not those behind its hull of competing phases."]}}